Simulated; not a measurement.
{"formula": "HfPd3In2", "space_group": "Cmmm", "property": "orbital make-up of the electronic states", "method": {"name": "r²SCAN, with Löwdin's projections of the states", "program": "our DFT code", "known_error": "In our tests on 61 crystals, our DFT code and VASP agreed within 0.05 eV on a centre and 1 point on a share nine times in ten, but another choice of orbitals often changes a share by 10 to 60% of itself, and typically moves a centre by 0.1 eV, or by 0.3 for an early metal's d and 0.7 for a metal's p."}, "notes": ["Our DFT code projects the states on free atoms' orbitals, made orthogonal by Löwdin's method, and our own script averages over energy, so counts and shares are approximate.", "A shell's centre is the mean energy of the middle 80% of its filled states, over all its element's atoms, and its marks are the means around their 10% and 90% points. Its count includes its share of the bonds, so a formally empty shell has one too.", "Energies are from the Fermi level, and states are counted down to −12 eV, or −17 for Hf 5d, In 5s and In 5p. A shell may have gaps between its marks, so its centre is a mean and needn't be a level. Weight in a distant band can pull a mark far out, and the centre too.", "Densities of states are of both spins, and are converged to about 5%, except beside narrow peaks and in dips. Those at the Fermi level are averaged over about 0.1 eV, so beside a steep edge they take in its tail.", "The rest of the states lies in shells that aren't named, such as most elements' outer s, or in no orbital, as between the atoms. Most metals' empty p shells aren't projected on, so their neighbours' counts and shares take in part of that weight.", "These states are calculated without spin–orbit coupling, which would split Hf 5d and In 5p."], "structure": {"cell": {"a": 4.684, "b": 14.029, "c": 6.498}, "sites": [["Hf", "4i", 0, 0.1609, 0], ["Pd", "4k", 0, 0, 0.2556], ["Pd", "8n", 0, 0.3257, 0.2292], ["In", "2b", 0.5, 0, 0], ["In", "2c", 0.5, 0, 0.5], ["In", "4j", 0, 0.1694, 0.5]], "relaxed_in": "r²SCAN", "starting_structure": "a calculated one from the Alexandria database"}, "values": {"filled_shells": {"Hf 5d": {"electrons_per_atom": 2.8, "centre_eV": -3.21, "lower_mark_eV": -5.7, "upper_mark_eV": -0.5}, "Pd 4d": {"electrons_per_atom": 9.3, "centre_eV": -3.69, "lower_mark_eV": -5.0, "upper_mark_eV": -2.2}, "In 5s": {"electrons_per_atom": 1.1, "centre_eV": -6.5, "lower_mark_eV": -8.8, "upper_mark_eV": -1.8}, "In 5p": {"electrons_per_atom": 2.2, "centre_eV": -3.55, "lower_mark_eV": -7.1, "upper_mark_eV": -0.7}}, "states_at_the_fermi_level_per_eV_per_atom": 0.3, "mean_states_per_eV_per_atom_in_ranges_from_the_fermi_level": {"−1.5 to 0 eV": 0.47, "−0.3 to 0 eV": 0.32, "0 to 0.3 eV": 0.34, "0 to 1.5 eV": 0.44}, "shares_at_the_fermi_level_percent": {"Hf 5d": 33, "In 5p": 26, "Pd 4d": 23, "In 5s": 6, "the rest": 13}, "states_at_the_fermi_level_per_eV_per_atom_of_its_element": {"Hf 5d": 0.59, "Pd 4d": 0.14, "In 5s": 0.052, "In 5p": 0.23}}, "ground_state": {"method": "r²SCAN", "program": "our DFT code", "energy_above_hull_meV_per_atom": 32, "magnetic_order": "none"}, "notes_on_the_results": {"notes": ["Within 1.5 eV of the Fermi level the density of states, per eV and atom and averaged over about 0.1 eV, is highest (0.60) at −1.10 eV. It stays above half of that from −1.68 to −0.12 eV, which reaches beyond those 1.5 eV. Within 1.5 eV of the Fermi level it is lowest (0.30) at −0.05 eV."]}, "run_times": {"this_property": ["Our DFT code, r²SCAN single point with density of states (12 atoms, 384 k-points, 2,250-point k-mesh for the density of states): 59 s on 16 vCPUs (AMD EPYC)."]}}